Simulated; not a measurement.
{"property": "core-level binding energies and their shifts (XPS)", "molecule": "propene", "molecule_name": "propene", "structure_from": "One conformer of a single free molecule, which r²SCAN+rVV10 in our DFT code relaxed from the learned potential OrbMol's. Some such vapours are largely dimers, and some of these compounds may never have been made.", "definition": "A binding energy is the energy that takes one electron out of that atom's core shell, with the other electrons relaxed and the nuclei held, as in the main line of an X-ray photoelectron spectrum (XPS). It counts from the vacuum level. A shift is this line less the other, so that a positive one is a higher binding energy. Its initial-state part is the change in the depth of the shell's Kohn–Sham level without a hole, and its final-state part is the rest, which is negative where the hole is better screened. Satellites, multiplets and vibrations are left out.", "method": "Plane-wave PAW DFT in VASP 6.6.1, in r²SCAN, HSE06, RPBE and PBEsol, all on that one structure, with a cutoff of 450 eV, real-space projectors, Gaussian smearing of 0.05 eV and a cube 15 Å wide, with the Coulomb kernel cut off. The PAW files are C and H. Each energy is the difference of two self-consistent total energies, with and without the hole (ΔSCF). The hole is spherical and has no spin, and the rest of the core is frozen. The runs have no spin. The electron leaves the molecule. With a hole the bands' fillings are held, with few or no empty bands, so VASP's warnings of too few bands and of their order are expected. The energy is minimised until a step gains under 3 meV, or for at most 40 steps (twice, if those still gain over 30), in PBEsol from the ground state's orbitals, and then in each other functional from the last one's. That aims at the state which grows out of the ground state, though where the hole pulls an empty level down, electrons can drift into it. Charges are Bader's, from critic2, and count the hole's own. They're only a rough guide to a shift, since a hole makes its atom's basin swell, and the border between two atoms of one element moves easily.", "scale": "The calculation gives only differences, so each functional is made to match one measured line of each element, which no shift depends on: C 1s at 290.84 eV in CH4 gas (as given by Wang and Chong, 2025).", "known_errors": "Our lab check was on free molecules. r²SCAN missed 90 measured shifts between two gases or two atoms of one by 0.14 eV on average, or 7% of their mean size (HSE06 by 0.16 eV, RPBE by 0.21 eV and PBEsol by 0.17 eV), and by 0.8 at most, and had the right sign in 86 of the 86 of 0.2 eV or more. That met our own marks. On the molecules by which we chose the PAW files, r²SCAN's shifts differed on average from those of all-electron PySCF, whose whole core relaxes, by 0.05 eV for C (1%; 10 molecules; 0.03 eV in the final-state part alone). A line also depends on its structure: bonds 0.02 Å shorter moved one molecule's Hf 4f by 0.22 eV.", "second_code": "PySCF repeated the shifts on the same structures, also with a spherical hole that has no spin, but always in the line's own shell, and with the whole core relaxed. Its r²SCAN has all electrons, scalar relativity (X2C), and Dyall's triple-zeta basis, with its core functions on the hole's atom. That missed 84 of our check's measured shifts by 0.14 eV on average, or 7%, where VASP's r²SCAN missed them by 0.13. Its CCSD(T) correlates the valence of a Hartree–Fock state, in which our own script holds the hole as a fixed potential. It has no relativity, and def2-TZVP, which is uncontracted on the hole's atom. That missed 59 of our check's measured shifts by 0.07 eV on average, or 3%, where VASP's r²SCAN missed them by 0.10.", "lines": [{"line": "C 1s", "atom": "C1", "which_is": "C bonded to 2 H and C", "atoms_like_it_with_itself": 1, "bond_lengths_ang": {"H": [1.08, 1.08], "C": [1.33]}, "binding_energy_eV": {"r²SCAN": 290.2, "HSE06": 290.24, "RPBE": 290.17, "PBEsol": 290.29}, "shifts": [{"from": "free CH4's C bonded to 4 H", "eV": {"r²SCAN": -0.64, "HSE06": -0.6, "RPBE": -0.67, "PBEsol": -0.55}, "initial-state_part_in_r²SCAN_eV": 0.26, "final-state_part_in_r²SCAN_eV": -0.9}], "that_shift_in_PySCF": {"eV": {"r²SCAN": -0.65, "CCSD(T)": -0.53}}, "in_r²SCAN": {"bader_charge_without_and_with_the_hole_e": [0.07, -1.22]}}, {"line": "C 1s", "atom": "C2", "which_is": "C bonded to H and 2 C", "atoms_like_it_with_itself": 1, "bond_lengths_ang": {"H": [1.09], "C": [1.33, 1.49]}, "binding_energy_eV": {"r²SCAN": 290.76, "HSE06": 290.79, "RPBE": 290.7, "PBEsol": 290.86}, "shifts": [{"from": "free CH4's C bonded to 4 H", "eV": {"r²SCAN": -0.08, "HSE06": -0.05, "RPBE": -0.14, "PBEsol": 0.02}, "initial-state_part_in_r²SCAN_eV": 0.73, "final-state_part_in_r²SCAN_eV": -0.81}], "that_shift_in_PySCF": {"eV": {"r²SCAN": -0.09, "CCSD(T)": -0.11}}, "in_r²SCAN": {"bader_charge_without_and_with_the_hole_e": [-0.16, -1.2]}}, {"line": "C 1s", "atom": "C3", "which_is": "C bonded to 3 H and C", "atoms_like_it_with_itself": 1, "bond_lengths_ang": {"H": [1.09, 1.09, 1.09], "C": [1.49]}, "binding_energy_eV": {"r²SCAN": 290.88, "HSE06": 290.88, "RPBE": 290.84, "PBEsol": 290.9}, "shifts": [{"from": "free CH4's C bonded to 4 H", "eV": {"r²SCAN": 0.03, "HSE06": 0.04, "RPBE": 0.0, "PBEsol": 0.06}, "initial-state_part_in_r²SCAN_eV": 0.47, "final-state_part_in_r²SCAN_eV": -0.44}], "that_shift_in_PySCF": {"eV": {"r²SCAN": 0.03, "CCSD(T)": 0.02}}, "in_r²SCAN": {"bader_charge_without_and_with_the_hole_e": [0.07, -1.12]}}], "agreement_of_the_functionals": {"shifts_whose_sign_they_agree_on": 1, "shifts_whose_sign_they_disagree_on": 0, "other_shifts_within_0.1_eV_of_zero_in_one_or_more": 2, "their_mean_span": "0.11 eV, or 45% of the shifts' mean size"}, "structure": {"about": "In Å. The atoms with lines are numbered.", "atoms": ["C1 0.00 0.00 0.00", "C2 -0.68 -1.03 -0.49", "C3 -1.85 -0.93 -1.41", "H -0.27 1.02 -0.25", "H 0.84 -0.14 0.66", "H -0.37 -2.04 -0.22", "H -2.73 -1.40 -0.97", "H -1.65 -1.44 -2.35", "H -2.09 0.11 -1.63"]}, "run_times": ["a molecule's ground state and core hole in PySCF, in r²SCAN, 3 runs (9 atoms): 29 to 61 s each on 16 vCPUs (AMD EPYC, Intel Xeon).", "a molecule's ground state and core hole in PySCF, in CCSD(T), 3 runs (9 atoms): 41 to 65 s each on 16 vCPUs (AMD EPYC, Intel Xeon)."]}